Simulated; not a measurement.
{"formula": "Y3BeCrS7", "space_group": "P6_3", "property": "electric field gradients and quadrupole couplings", "method": {"name": "r²SCAN", "program": "dft", "known_error": "In our tests on 74 crystals, none a known magnet or with a U, 83 quadrupole couplings lay typically 10% from the measured ones, but small ones can be far off, and in four salts with nearly degenerate d orbitals Fe's Mössbauer splittings were mostly 1.6 to 3 times too large."}, "notes": ["The gradients are for atoms at rest. Vzz is the tensor's principal value of largest size. A coupling is the size of eQVzz/h, for the isotope's tabulated quadrupole moment Q (Stone, IAEA, INDC(NDS)-0833, 2021). A site's number counts its element's sites in the structure's order.", "The gradients are those of the magnetic state, whose order, uneven filling of the orbitals or slight distortion can give a site a gradient or an asymmetry that the structure's symmetry forbids. Where it makes a site's atoms differ, the largest is given. An NQR line leaves out the hyperfine field of that order, which would split it.", "The remaining notes are on the crystal's structure and ground state.", "r²SCAN can choose the wrong magnetic order, or give one to a crystal that really has none."], "caution": "The crystal's structure or ground state is in some doubt; see the notes after the results.", "values": {"sites": {"Y": {"Vzz_1e21_V_per_m2": -4.2, "asymmetry": 0.59}, "Be": {"Vzz_1e21_V_per_m2": 0.105, "asymmetry": 0.0, "isotope": "9Be", "quadrupole_coupling_size_MHz": 0.134, "highest_NQR_line_MHz": 0.067}, "Cr": {"Vzz_1e21_V_per_m2": -1.08, "asymmetry": 0.0, "isotope": "53Cr", "quadrupole_coupling_size_MHz": 3.91, "highest_NQR_line_MHz": 1.95}, "S1": {"Vzz_1e21_V_per_m2": 2.16, "asymmetry": 0.0, "Vzz_axis": "along c (towards a neighbouring Be)", "isotope": "33S", "quadrupole_coupling_size_MHz": 3.63, "highest_NQR_line_MHz": 1.81}, "S2": {"Vzz_1e21_V_per_m2": -3.79, "asymmetry": 0.29, "Vzz_axis": "at right angles to c", "isotope": "33S", "quadrupole_coupling_size_MHz": 6.36, "highest_NQR_line_MHz": 3.22}, "S3": {"Vzz_1e21_V_per_m2": 1.65, "asymmetry": 0.64, "Vzz_axis": "at 41° to its shortest bond (to Be)", "isotope": "33S", "quadrupole_coupling_size_MHz": 2.78, "highest_NQR_line_MHz": 1.48}}}, "structure": {"cell": {"a": 9.592, "c": 6.021}, "sites": [["Y", "6c", 0.1534, 0.3952, 0], ["Be", "2b", "1/3", "2/3", 0.4135], ["Cr", "2a", 0, 0, 0.3311], ["S", "2b", "1/3", "2/3", 0.7634], ["S", "6c", 0.0957, 0.2266, 0.5875], ["S", "6c", 0.1017, 0.5806, 0.279]], "relaxed_in": "r²SCAN", "starting_structure": "a calculated one from the Materials Project"}, "ground_state": {"method": "r²SCAN", "program": "dft", "energy_above_hull_meV_per_atom": 48, "magnetic_order": "antiferromagnetic"}, "notes_on_the_results": {"notes": ["By Löwdin's projections, S1's p orbital along the axis of Vzz holds 1.50 electrons, and the two across it 1.60 each on average; S2's p orbital along the axis of Vzz holds 1.65 electrons, and the two across it 1.56 each on average; S3's p orbital along the axis of Vzz holds 1.55 electrons, and the two across it 1.59 each on average. These counts move charge from anions to cations, so they compare only between sites with like neighbours, and to about 0.03 electron. In our tests an imbalance of under 0.2 electron followed the gradient poorly.", "The remaining notes are on the crystal's structure and ground state.", "Without a U, the gap in r²SCAN of a compound with moments on an open d shell can be several times too narrow."]}, "run_times": {"this_property": ["r²SCAN single point with electric field gradients (24 atoms, 96 k-points, spin-polarised): 50 s on 16 vCPUs (AMD EPYC).", "r²SCAN single point (24 atoms, 96 k-points, spin-polarised): 43 s on 16 vCPUs (AMD EPYC).", "Together these used 25 vCPU-minutes."]}}